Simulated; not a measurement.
{"formula": "ZrTaNb", "space_group": "I4mm", "property": "relaxed structure and formation energy", "method": {"name": "r²SCAN", "program": "dft", "known_error": "On alloys and other crystals with few anions or none in our tests, it missed measured formation enthalpies by 0.05 eV per atom and volumes by 1.5% on average. Its competing phases and elements may have used any of our builds. Put on one zero, their energies agreed within 0.13 meV per atom in nine of ten, but about one magnetic run in fifty ended in another state."}, "notes": ["A learned potential took the relaxation's first steps, and DFT finished it. No distortion of lower symmetry was looked for, except any that an order of spins or orbitals brings, so the crystal may be unstable against one.", "The values with spin–orbit coupling rest on a further run, with no atom moved. All the others leave it out.", "The hull is built from a list of measured and predicted phases of these elements, in the same method. Most of those were relaxed by a learned potential and then loosely by DFT, which in a few left the potential's cell as it was.", "In our tests the cohesive energies of 22 transition metals missed by 0.4 eV per atom on average, and a compound carries its elements' errors in proportion.", "The states at the Fermi level are averaged over about 0.1 eV.", "The formation energy is relative to ω-Zr (lower in r²SCAN than its usual form), bcc Ta and bcc Nb.", "Our list of phases has no other structure of this formula, so none was compared."], "structure": {"cell": {"a": 3.383, "c": 10.345}, "sites": [["Zr", "2a", 0, 0, 0], ["Ta", "2a", 0, 0, 0.3157], ["Nb", "2a", 0, 0, 0.6798]], "relaxed_in": "r²SCAN", "before_relaxation": {"source": "a calculated one from the Alexandria database", "space_group": "I4mm", "cell": {"a": 3.39, "c": 10.376}, "sites": [["Zr", "2a", 0, 0, 0], ["Ta", "2a", 0, 0, 0.3167], ["Nb", "2a", 0, 0, 0.6795]]}}, "values": {"formation_energy_eV_per_atom": 0.082, "energy_above_hull_meV_per_atom": 86, "cohesive_energy_eV_per_atom": 6.61, "band_gap_eV": 0.0, "states_at_fermi_level_per_eV_per_atom": 1.25, "unenhanced_sommerfeld_coefficient_mJ_per_K2_per_mol_of_atoms": 2.95, "density_g_per_cm3": 10.24, "volume_Å3_per_atom": 19.73, "magnetic_order": "none", "formation_energy_with_spin_orbit_eV_per_atom": 0.081, "band_gap_with_spin_orbit_eV": 0.0, "states_at_fermi_level_with_spin_orbit_per_eV_per_atom": 1.24, "dimensions_of_bonding": 3, "is_polar": true, "nearest_neighbours_Å": {"Ta–Nb": 2.77, "Zr–Nb": 3.03}, "neighbours": {"Zr": "5 Nb (4 at 3.03 and 1 at 3.31 Å), 5 Ta (4 at 3.06 and 1 at 3.27 Å) and 4 Zr at 3.38 Å", "Ta": "4 Nb at 2.77 Å, 5 Zr (4 at 3.06 and 1 at 3.27 Å) and 4 Ta at 3.38 Å", "Nb": "4 Ta at 2.77 Å, 5 Zr (4 at 3.03 and 1 at 3.31 Å) and 4 Nb at 3.38 Å"}, "lowest_mixture_of_other_formulas": [{"formula": "Ta2Nb3", "space_group": "C2/m", "share_of_atoms": 0.556, "formation_energy_eV_per_atom": -0.005, "structure_is_by_analogy": true}, {"formula": "Zr", "share_of_atoms": 0.333}, {"formula": "Ta", "space_group": "P-42_1m", "share_of_atoms": 0.111, "formation_energy_eV_per_atom": -0.01, "lies_below_the_elements_reference": true, "structure_is_from": "the Materials Project"}], "energy_above_that_mixture_meV_per_atom": 86}, "notes_on_the_results": {"notes": ["No lower state came from starting with parallel or opposed spins."]}, "run_times": {"relaxation_and_ground_state": ["The learned potential PET-MAD, first guess at the structure, which DFT may not use (3 atoms): 11 s on 4 vCPUs (AMD EPYC).", "r²SCAN single point, 14 runs: from 6 s (3 atoms, 512 k-points, light settings) to 27 s (6 atoms, 288 k-points, spin-polarised, light settings) on 4 vCPUs (AMD EPYC), summing to 2.7 min.", "r²SCAN relaxation (3 atoms, 800 k-points, 6 steps): 18 s on 4 vCPUs (AMD EPYC).", "r²SCAN relaxation (3 atoms, 4,000 k-points, 5 steps): 19 s on 16 vCPUs (AMD EPYC).", "r²SCAN single point with band energies (3 atoms, 800 k-points, bands at 348 k-points): 14 s on 4 vCPUs (AMD EPYC).", "r²SCAN single point with density of states (3 atoms, 3,087 k-points): 23 s on 4 vCPUs (AMD EPYC).", "r²SCAN+SOC single point with density of states (3 atoms, 3,087 k-points): 20 s on 16 vCPUs (AMD EPYC).", "Together these used 26 vCPU-minutes."]}}